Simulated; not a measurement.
{"formula": "Cs3NaCr2O8", "space_group": "P-3m1", "property": "lattice thermal conductivity", "of": {"temperature_K": 300}, "method": {"name": "the phonons' Boltzmann equation with three-phonon, four-phonon and isotope scattering, and wave-like tunnelling between branches, on forces from r²SCAN", "program": "The DFT code, phono3py 4.13 and FourPhonon 1.3, with our own scripts for the force constants", "known_error": "In our tests near 300 K, some in PBEsol, crystals that were too anharmonic for this method or had imaginary modes came out at 0.3 to 4 times the measured value."}, "notes": ["The crystal is taken as perfectly ordered, and any mixing of its elements on one kind of site, as in a solid solution, would usually lower the conductivity, and greatly if their masses differ widely.", "An element's sites are numbered in the order in which the structure lists them.", "Wavevectors q are in the reciprocal axes of the conventional cell.", "The remaining notes are on the crystal's structure and ground state.", "In a chromate or an alkali metal's vanadate, the gap in r²SCAN can be too wide, as four were by 15 to 23% in our tests."], "caution": "Some of these results are doubtful; see the notes after them.", "values": {"conductivity_W_per_m_K": null}, "structure": {"cell": {"a": 6.166, "c": 8.122}, "sites": [["Cs", "1a", 0, 0, 0], ["Cs", "2d", "1/3", "2/3", 0.3218], ["Na", "1b", 0, 0, 0.5], ["Cr", "2d", "1/3", "2/3", 0.7551], ["O", "2d", "1/3", "2/3", 0.9549], ["O", "6i", 0.1878, 0.8122, 0.6858]], "relaxed_in": "r²SCAN", "starting_structure": "a calculated one, made by putting other elements into a structure from the Materials Project or the Crystallography Open Database and relaxing it with the learned potential PET-OMat"}, "ground_state": {"method": "r²SCAN", "program": "dft", "energy_above_hull_meV_per_atom": 4, "magnetic_order": "none"}, "notes_on_the_results": {"notes": ["The conductivity isn't settled, since at 300 K the calculated widths of its phonons are on average 41.8% of their frequencies, counting none as over 100%, and we trust this perturbation theory only up to 8%. Without four-phonon scattering, whose calculated rates are unsure once they are so high, the mean width would be 10.5%. The fitted force constants give no imaginary phonon.", "The solution itself came to 0.42 W/(m K), as a mean over directions. That and the figures below may be far off, and count as no values. In our tests, crystals that were too anharmonic mostly came out at 0.4 to 0.9 times their measured conductivities, but CuI at 4 times. The force constants were fitted to the forces in 86 randomly displaced supercells, with Born charges found by perturbation theory with r²SCAN.", "By direction, the solution came to 0.37 W/(m K) in the plane of a and b, and 0.52 along c.", "The heat capacity is 1.71 MJ/(m³ K). In displacements as large as classical thermal motion's, the cubic forces are 16% of the harmonic ones. The strongest bonds set that figure, which says little of a loosely held atom. Over all the modes, most of which carry little heat, the phonons' widths are on average 41.8% of their frequencies, and would be 10.5% without four-phonon scattering. Four-phonon collisions make 60% of the scattering of those that carry the heat.", "Half of the heat is carried by phonons below 50 cm⁻¹, and nine tenths below 392, in a spectrum that reaches 994 and whose widest gap runs from 410 to 883. Half is carried by free paths of over 0.69 nm, in modes that hold 2.2% of the heat capacity. Half is carried by phonons that are faster than 1.5 km/s, and half by those that live longer than 0.61 ps. These medians follow whichever modes still carry the heat, so more scattering can raise them.", "By frequency, in steps of 50 cm⁻¹ from zero, the shares of the heat are 50, 26, 5, 6, 0, 0, 0, 4 and 5%, with 4% above 450. By branch, counted from the lowest at each wavevector, the first 6 carry 15, 17, 5, 10, 11 and 4%, and the other 36 together 37%.", "These are the 8 modes with the largest shares of the heat on this mesh of 567 wavevectors, each with its number of equivalent wavevectors, its frequency, speed and lifetime, and their joint share: branch 1 at q = (1/9, 0, 0), ×6, 11 cm⁻¹, 1.5 km/s, 7.2 ps, 5.6%; branch 2 at q = (1/9, 0, 1/7), ×6, 21 cm⁻¹, 2.1 km/s, 2.5 ps, 3.4%; branch 2 at q = (1/9, 1/9, 1/7), ×12, 26 cm⁻¹, 2.2 km/s, 1.3 ps, 3.1%; branch 2 at q = (0, 1/9, 1/7), ×6, 21 cm⁻¹, 2.1 km/s, 2.1 ps, 2.9%; branch 3 at q = (1/9, 0, 0), ×6, 24 cm⁻¹, 3.0 km/s, 0.69 ps, 2.3%; branch 1 at q = (0, 0, 1/7), ×2, 9 cm⁻¹, 1.5 km/s, 8.8 ps, 2.1%; branch 2 at q = (0, 0, 1/7), ×2, 9 cm⁻¹, 1.5 km/s, 8.8 ps, 2.1%; branch 2 at q = (1/9, 0, 0), ×6, 12 cm⁻¹, 1.6 km/s, 1.8 ps, 1.8%. The modes nearest Γ also stand for the longer waves that the mesh misses, so their shares, and those of the lowest frequencies, depend on the mesh. The four-phonon rates are sampled at random, so the lifetime and share of a mode that is scattered mostly that way can be far off.", "It would be 65% higher without four-phonon scattering, the same with one isotope of each element, and the same by relaxation times. Tunnelling between modes gives 80% of it, or 0.34 W/(m K), which is left out of the shares of the heat above. In grains of 100 nm, whose walls scatter every phonon, it is 0.42 W/(m K), or 100% as much. That includes 0.34 W/(m K) of tunnelling, which was calculated again with the walls' scattering added to the modes' widths. Of the heat in those grains, tunnelling aside, half is carried below 51 cm⁻¹ and nine tenths below 394, and the lowest three branches carry 36%. With tunnelling, the conductivity within such a grain is 0.37 W/(m K) along a, 0.37 along b and 0.52 along c. Tunnelling isn't calculated again for the mean values without four-phonon scattering and with one isotope of each element, but is held at 0.34 W/(m K).", "By the fitted force constants, the lowest optical mode at Γ is 36 cm⁻¹, moving the atoms mostly perpendicular to c, with 75% of its kinetic energy on Cs (70% on Cs1) and 19% on O (13% on O1); and the lowest mode of the waves that double the cell, at A, is 27 cm⁻¹, moving the atoms mostly perpendicular to c, with 89% of its kinetic energy on Cs (76% on Cs1 and 13% on Cs2). Under 40 cm⁻¹ the fit can be off by tens of cm⁻¹, and can hide a weak instability. A mode can be low because its atoms are heavy, so these shares needn't show which atom is held most loosely.", "At 300 K its phonons are strongly damped. Heat then also shifts their frequencies, which is left out, and can change the value by a third or more. The widths and the four-phonon share may be too high, and the conductivity too low, since the crystal has stiff bonds, with phonons up to 994 cm⁻¹, and where such bonds swing, as in a molecular ion, this method can overstate four-phonon scattering.", "A separate calculation of its harmonic spectrum, by frozen waves, found no imaginary mode at its own wavevectors."]}, "run_times": {"this_property": ["Drawing of randomly displaced supercells: 1 s on 4 vCPUs (AMD EPYC).", "r²SCAN single point, 38 runs: from 5 s (70 atoms, 4 k-points) to 29 s (70 atoms, 2×2×2 k-mesh) on 16 vCPUs, summing to 8.6 min.", "r²SCAN single point, 52 runs: from 7 s (42 atoms, 4 k-points) to 88 s (42 atoms, 2×2×2 k-mesh) on 4 vCPUs, summing to 26 min.", "r²SCAN DFPT permittivity and Born charges with their ground state (14 atoms, 36 k-points, further k-points of its own for the field's response): 8 s on 16 vCPUs (AMD EPYC).", "phono3py and FourPhonon, phonon Boltzmann transport with three-phonon scattering and randomly sampled four-phonon processes, after a fit of force constants to given forces (14 atoms, 567 three-phonon q-points): 3.2 min on 16 vCPUs (AMD EPYC).", "Together these used 4.9 vCPU-hours."]}}